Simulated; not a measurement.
{"formula": "ScTiN2", "space_group": "R-3m", "property": "optical response and colour of a metal", "method": {"name": "r²SCAN", "program": "dft", "known_error": "In our tests on 21 metals, its reflectance near 633 nm missed the measured one by 4 percentage points in the median, but by 19 to 28 in copper, TiN and AuAl₂, and in an earlier test by 38 in VN."}, "notes": ["The spectrum is that of independent particles, without local fields or spin–orbit coupling. The free electrons' damping isn't calculated, but taken as 0.1 eV. The transitions between bands are smeared by 0.1 eV, and their lifetimes, which would smooth peaks and dips, are left out.", "A reflectance is a flat surface's at normal incidence, and the colour is that of its mirror reflection in daylight. They and ε are means over polarisations. The film is free-standing and has that mean ε, and the sunlight is AM1.5G. The sphere is far smaller than the wavelength, and a value for a range is a mean over photon energy. The dip is the lowest clear local minimum from 390 to 750 nm, and its place is only rough.", "The lowest plasmon is taken as the first energy at which ε₁ rises through zero with an ε₂ under 2, or under 5 if that zero is sharp. The strongest peak of energy loss can lie far higher."], "structure": {"cell": {"a": 3.068, "c": 15.154}, "sites": [["Sc", "3a", 0, 0, 0], ["Ti", "3b", 0, 0, 0.5], ["N", "6c", 0, 0, 0.2454]], "relaxed_in": "r²SCAN", "starting_structure": "a calculated one, made by putting other elements into a structure from the Materials Project or the Crystallography Open Database and relaxing it with the learned potential PET-OMat"}, "values": {"unscreened_plasma_energy_of_free_electrons_eV": 5.74, "least_unscreened_plasma_energy_over_polarisations_eV": 5.62, "polarisation_of_plasmon_and_onset": "none, as they are those of the mean ε", "lowest_plasmon_eV": 1.98, "interband_onset_eV": null, "width_of_clear_window_above_plasmon_eV": 0.0, "reflectance_percent": {"450 nm": 19, "550 nm": 19, "633 nm": 25, "650 nm": 35}, "permittivity_at_633_nm": {"ε1": -0.24, "ε2": 2.6}, "dip_in_reflectance": {"wavelength_nm": 600, "reflectance_percent": 18}, "interband_ε2": {"0.5 eV": 14, "0.75 eV": 3.7, "1 eV": 3.3, "1.25 eV": 3.9, "1.5 eV": 3.0, "2 eV": 2.3, "3 eV": 3.4, "5 eV": 6.8}, "plasmonic_quality_−ε1/ε2_at_633_nm": 0.09, "colour_CIELAB": {"L*": 51, "a*": 5, "b*": 1, "C*": 5}, "sunlight_absorbed_by_an_opaque_piece_percent": 46, "daylight_through_a_10_nm_film_percent": 70, "width_of_hyperbolic_range_eV": 0.0, "absorption_of_a_small_sphere_in_water_um2_per_um3": {"400 to 700 nm": 22, "700 to 1350 nm": 18}, "mean_interband_ε2_from_800_to_2500_nm": 4.5}, "ground_state": {"method": "r²SCAN", "program": "dft", "energy_above_hull_meV_per_atom": 0, "magnetic_order": "none"}, "notes_on_the_results": {"notes": ["The free electrons' plasma energy is 5.74 eV (5.8 across c and 5.6 along c). With the transitions between bands, the lowest plasmon lies at 1.98 eV, where the mean ε₁ rises through zero and ε₂, with the free electrons' part, is 2.6. With such a loss a zero counts only if its width is under a fifth of its energy, and this one's width is 0.38 eV. By axis, the lowest plasmons are: 1.97 eV across c and none under 8 eV (a zero at 2.00 eV is too damped) along c.", "Up to 8 eV, the mean ε₂ of the transitions between bands has local peaks of 4.5 at 1.2 eV and 9.6 at 6.2 eV. It is already over 1 at 0.3 eV, the lowest energy that is looked at, so no onset is given. It is over 1 at the plasmon, so no clear window, in which it would stay under 1, opens there.", "At 633 nm, depending on the polarisation, it reflects 22% across c and 29% along c, a contrast of 7 points.", "Between 0.5 and 5 eV, a small sphere of it in water absorbs with its most prominent peak at 1.77 eV, where its cross-section for each volume is 72 μm² per μm³ and ε is −3.2 + 2.1i for the polarisation that absorbs most. The sphere's plasmon needs ε₁ near −3.5 and a small ε₂.", "From 7.10 eV to 8 eV, the highest that is looked at, ε₁ is negative for one polarisation and positive for another. But to count as hyperbolic it has to be larger in size than ε₂ in both, and no such range is 0.05 eV wide. Within that stretch it comes nearest at 7.52 eV, where ε is −0.66 + 7.6i across c and 0.80 + 7.2i along c."]}, "run_times": {"this_property": ["r²SCAN single point with independent-particle optics (4 atoms, 1,372 k-points, 25 empty bands): 14 min on 4 vCPUs (AMD EPYC)."]}}